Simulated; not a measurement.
{"formula": "Zr9Co2P4", "space_group": "P4/mbm", "property": "orbital make-up of the electronic states", "method": {"name": "r²SCAN, with Löwdin's projections of the states", "program": "our DFT code", "known_error": "In our tests on 61 crystals, our DFT code and VASP agreed within 0.05 eV on a centre and 1 point on a share nine times in ten, but another choice of orbitals often changes a share by 10 to 60% of itself, and typically moves a centre by 0.1 eV, or by 0.3 for an early metal's d and 0.7 for a metal's p."}, "notes": ["Our DFT code projects the states on free atoms' orbitals, made orthogonal by Löwdin's method, and our own script averages over energy, so counts and shares are approximate.", "A shell's centre is the mean energy of the middle 80% of its filled states, over all its element's atoms, and its marks are the means around their 10% and 90% points. Its count includes its share of the bonds, so a formally empty shell has one too.", "Energies are from the Fermi level, and states are counted down to −12 eV, or −17 for Zr 4d and P 3p. A shell may have gaps between its marks, so its centre is a mean and needn't be a level. Weight in a distant band can pull a mark far out, and the centre too.", "Densities of states are of both spins, and are converged to about 5%, except beside narrow peaks and in dips. Those at the Fermi level are averaged over about 0.1 eV, so beside a steep edge they take in its tail.", "The rest of the states lies in shells that aren't named, such as most elements' outer s, or in no orbital, as between the atoms. Most metals' empty p shells aren't projected on, so their neighbours' counts and shares take in part of that weight.", "The remaining notes are on the crystal's structure and ground state.", "r²SCAN puts the magnetic metals Cr, Fe and Co too low in energy beside many of their compounds, so one that has been made can seem unstable, most of all where that element is among its competing phases.", "r²SCAN can give a metal moments that are too large, or that the real one lacks, and can choose the wrong order."], "values": {"filled_shells": {"Zr 4d": {"electrons_per_atom": 3.1, "centre_eV": -1.95, "lower_mark_eV": -5.6, "upper_mark_eV": -0.3}, "Co 3d": {"electrons_per_atom": 7.8, "centre_eV": -2.31, "lower_mark_eV": -4.0, "upper_mark_eV": -1.0}, "P 3p": {"electrons_per_atom": 3.8, "centre_eV": -4.19, "lower_mark_eV": -5.6, "upper_mark_eV": -1.9}}, "states_at_the_fermi_level_per_eV_per_atom": 0.58, "mean_states_per_eV_per_atom_in_ranges_from_the_fermi_level": {"−1.5 to 0 eV": 0.89, "−0.3 to 0 eV": 0.73, "0 to 0.3 eV": 0.58, "0 to 1.5 eV": 0.59}, "shares_at_the_fermi_level_percent": {"Zr 4d": 75, "Co 3d": 9, "P 3p": 3, "the rest": 13}, "states_at_the_fermi_level_per_eV_per_atom_of_its_element": {"Zr 4d": 0.72, "Co 3d": 0.41, "P 3p": 0.074}}, "structure": {"cell": {"a": 12.087, "c": 3.676}, "sites": [["Zr", "2a", 0, 0, 0], ["Zr", "4g", 0.0976, 0.5976, 0], ["Zr", "4h", 0.3796, 0.8796, 0.5], ["Zr", "8j", 0.1054, 0.8197, 0.5], ["Co", "4g", 0.2502, 0.7502, 0], ["P", "8i", 0.0559, 0.2254, 0]], "relaxed_in": "r²SCAN", "starting_structure": "a calculated one from the Materials Project"}, "ground_state": {"method": "r²SCAN", "program": "our DFT code", "energy_above_hull_meV_per_atom": 3, "magnetic_order": "antiferromagnetic"}, "notes_on_the_results": {"notes": ["Within 1.5 eV of the Fermi level the density of states, per eV and atom and averaged over about 0.1 eV, is highest (1.08) at −1.15 eV. It stays above half of that from −2.98 to +0.97 eV, which reaches beyond those 1.5 eV. Within 1.5 eV of the Fermi level it is lowest (0.41) at +1.10 eV."]}, "run_times": {"this_property": ["Our DFT code, r²SCAN single point with density of states (60 atoms, 45 k-points, 324-point k-mesh for the density of states, spin-polarised): 9.6 min on 16 vCPUs (Intel Xeon)."]}}